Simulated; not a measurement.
{"material": "amorphous SiO₂/largely crystalline HfO₂ with an oxide layer of 50% Dy and 50% Ti", "family": "dipole layers between amorphous silica and largely crystalline hafnia", "design": {"dopant": "Dy", "codopant": "Ti", "share": 50}, "added_cations_1e14_per_cm2": {"Dy": 3.63, "Ti": 3.63}, "method": "Learned potentials made this structure. NEP89 quenched the two films, and PET-MAD relaxed them, and then, with every mass set to 25 u, melted the middle of the stack at 5000 K, held it at 3200 K for 4.5 ps, cooled it to 1400 K in 9 ps and then to 100 K, and relaxed it. r²SCAN in our DFT code at 500 eV (PAW, Γ point, dipole correction) then relaxed it for up to 12 steps, towards 0.12 eV/Å. Atoms tagged 0 stayed where the potentials put them, and those tagged 2 moved as one body. The undoped stacks' and crystalline oxides' values were calculated beforehand in our DFT code, with the same PAW files. A threshold shift is the vacuum step of a blank, which is the same stack with a layer of HfO₂, less this stack's. The learned potential is poor for open 4f shells, so it melted Y in place of Dy, and only the DFT relaxation tells the two apart. There Dy is trivalent, with its 4f electrons held in the core, so their levels are left out of the gap.", "check_against_measurements": "This method missed its check: for six elements, differences between mean shifts were 0.32 V off, where 0.25 was allowed and predicting no change gives 0.44. That supports a large change's direction, and not its size. The other quantities are unchecked. Measured with Dy alone, in other stacks: about −0.25 V from a 1 nm cap, of which an unknown share reached the interface (Van Elshocht et al., Journal of Vacuum Science and Technology B 27, 209, 2009). Measured with Ti alone, in other stacks: about +0.25 V for 1 nm of its oxide (Maeng et al., Applied Physics Letters 96, 082905, 2010).", "limits": "There is no silicon channel, gate metal or fixed charge, and the layer was put at the interface by hand. The potentials have no explicit long-range electrostatics. PET-MAD's energies favour large dipoles more than r²SCAN's do, so it probably exaggerates differences between layers. The slab's free faces can set its gap. The melt's height is fixed by an assumed volume for each oxide, which the added thickness mostly repeats.", "note": "This is one small glass. Its step scatters from glass to glass by 0.6 to 1.2 V, depending on the layer, so only the mean of many is a prediction. A state's shares are as our DFT code divides it among the atoms, and another division would give other shares.", "caution": "Some of these results are doubtful; see the notes after them.", "zero_of_the_shifts": "The blank only adds HfO₂ to HfO₂, which should shift nothing, yet its vacuum step lies 0.26 ± 0.05 V from that of the stack with no layer, for an unknown cause. So the zero of these shifts is unsure by about that much, and those from the blank were mostly more negative than the measured ones. This layer's mean shift is negative from the blank and positive from the stack with no layer, so the calculation doesn't show which way it moves a threshold.", "threshold_shift_of_all_cells_V": {"mean": -0.219, "standard_error": 0.068, "cells": 127, "mean_from_the_stack_with_no_layer": 0.053}, "r2SCAN": {"vacuum_step_hafnia_less_silica_eV": -1.083, "slab_gap_eV": 3.865, "highest_filled_state_shares": {"O": 0.95, "Si": 0.0, "Hf": 0.04, "Ti": 0.0, "Dy": 0.0}, "lowest_empty_state_shares": {"O": 0.2, "Si": 0.01, "Hf": 0.01, "Ti": 0.77, "Dy": 0.01}, "threshold_shift_V": 0.536, "largest_force_left_eV_per_angstrom": 0.066, "dopants": {"Dy": {"effective_coordination_number": 5.43, "oxygen_bond_angstrom": 2.243, "share_of_its_oxygens_on_Si": 0.39, "share_of_its_oxygens_on_Hf": 0.5}, "Ti": {"effective_coordination_number": 4.44, "oxygen_bond_angstrom": 1.865, "share_of_its_oxygens_on_Si": 0.41, "share_of_its_oxygens_on_Hf": 0.35}}, "Si_O_Si_bridges": 42, "oxygens_on_one_Si": 12, "O_O_bonds": 0}, "structure_from_the_learned_potentials": {"cell_angstrom": [10.5, 10.5, 29.0], "elements": "O O Si Si O O O O O Si O O O Si Si Si O O Si O Si O O Si O Si O Si O O O O O O O Si Si O Si O Si Si Si O O O Si Si O Si O O O O Si O O Si O O O O O O Si O O O O O Si O Hf O O O O Hf Hf Hf O O O O O Hf O Hf O Hf O O O O Hf Hf O O Hf O O O Hf Hf Hf O O O O Hf O O Hf O O Hf Hf O O O O O O O O Hf O Hf O O O O Hf O O O Hf Hf O Hf O O Hf O O O O Ti O Ti Dy O O O Dy O Dy O Ti O O O Ti O O Dy", "tags": "0101110001010011111010110011101101100000001000010100000110111011010100112212122211112121211122221212111212221122211211221221111211121221222112121111111111111111111111", "positions_angstrom": [[4.548, 9.423, 6.327], [9.878, 3.558, 9.346], [1.286, 8.733, 8.936], [0.698, 2.697, 9.715], [3.714, 9.094, 12.688], [4.037, 0.005, 10.349], [8.358, 1.677, 8.497], [8.595, 7.397, 7.791], [8.01, 4.345, 7.602], [4.724, 6.244, 10.277], [7.079, 8.586, 5.838], [0.613, 1.725, 10.983], [4.397, 6.359, 8.714], [4.321, 5.8, 7.217], [6.842, 8.497, 12.855], [4.565, 9.286, 11.32], [9.016, 8.512, 10.36], [7.579, 4.549, 12.602], [0.812, 7.434, 13.758], [0.946, 1.65, 8.479], [9.305, 7.239, 9.334], [2.76, 8.645, 8.249], [6.006, 1.424, 9.744], [4.225, 1.958, 15.859], [8.089, 6.135, 5.611], [7.242, 4.876, 6.258], [8.343, 9.031, 13.095], [4.387, 1.521, 9.778], [6.081, 9.536, 11.862], [6.336, 0.711, 5.355], [4.573, 7.798, 10.694], [3.682, 5.321, 11.134], [6.229, 2.314, 7.395], [8.154, 2.22, 14.217], [2.61, 3.679, 12.818], [0.662, 1.818, 6.868], [0.393, 9.435, 6.261], [3.767, 2.085, 8.329], [6.037, 2.273, 5.797], [2.039, 2.406, 6.293], [8.977, 3.139, 8.066], [6.831, 1.205, 8.395], [1.025, 0.227, 11.454], [0.237, 0.528, 5.962], [6.647, 10.227, 7.774], [4.456, 2.57, 5.656], [3.451, 2.866, 6.912], [9.454, 8.757, 11.922], [1.895, 8.942, 5.82], [2.999, 3.848, 11.244], [9.952, 2.892, 6.783], [6.951, 3.549, 5.286], [3.434, 4.455, 7.194], [9.718, 8.455, 5.668], [8.378, 7.651, 6.203], [3.992, 2.614, 10.89], [1.82, 3.792, 10.127], [3.227, 8.516, 6.675], [10.145, 10.188, 12.034], [10.399, 7.136, 15.083], [2.0, 0.545, 12.708], [3.613, 6.975, 6.347], [3.101, 3.208, 15.893], [6.143, 5.495, 10.466], [6.135, 9.835, 6.277], [8.674, 6.007, 10.262], [0.512, 7.299, 9.113], [10.388, 7.511, 12.406], [0.296, 9.447, 7.874], [5.799, 5.492, 6.651], [7.467, 5.674, 11.418], [1.442, 9.638, 10.294], [1.498, 0.236, 22.185], [5.333, 8.99, 21.706], [9.064, 7.285, 19.863], [0.13, 0.24, 23.658], [1.12, 7.25, 19.992], [9.335, 1.985, 23.285], [1.498, 7.236, 22.184], [9.335, 8.984, 23.288], [4.256, 1.275, 17.35], [8.452, 0.339, 16.287], [1.678, 2.087, 18.128], [6.094, 8.281, 14.259], [5.378, 7.239, 23.664], [7.688, 7.216, 18.345], [8.19, 0.235, 23.713], [5.123, 5.32, 19.595], [2.61, 1.986, 21.901], [10.395, 5.536, 19.622], [4.095, 3.538, 19.072], [4.021, 0.418, 19.817], [0.131, 7.239, 23.658], [8.19, 3.736, 23.712], [4.083, 8.984, 23.289], [6.747, 7.236, 22.19], [7.945, 3.955, 16.025], [0.083, 5.492, 21.701], [2.57, 0.228, 18.382], [7.858, 1.986, 21.902], [3.619, 8.824, 18.57], [6.791, 1.962, 18.126], [7.837, 3.747, 18.346], [1.498, 3.736, 22.184], [5.256, 9.169, 19.641], [8.19, 7.235, 23.715], [5.379, 0.238, 23.662], [7.859, 5.487, 21.901], [3.22, 8.732, 15.6], [5.286, 1.958, 19.501], [7.861, 8.985, 21.902], [5.379, 3.738, 23.664], [4.082, 5.485, 23.29], [5.157, 7.204, 16.784], [9.221, 3.699, 19.837], [4.083, 1.985, 23.291], [7.891, 0.18, 18.181], [6.142, 7.242, 19.958], [0.084, 8.99, 21.701], [5.332, 5.491, 21.707], [3.458, 5.932, 18.699], [0.13, 3.737, 23.656], [2.938, 3.737, 23.712], [9.39, 0.34, 19.481], [9.398, 2.423, 17.668], [0.078, 2.143, 19.472], [6.475, 3.673, 20.075], [6.748, 0.235, 22.19], [6.56, 0.256, 20.057], [8.94, 5.533, 18.107], [5.716, 5.339, 14.604], [2.938, 0.236, 23.713], [3.261, 7.431, 17.123], [0.083, 1.991, 21.699], [2.612, 8.986, 21.898], [1.327, 0.192, 20.011], [9.334, 5.486, 23.286], [6.746, 3.736, 22.19], [5.332, 1.991, 21.706], [2.519, 4.163, 17.824], [9.125, 8.769, 17.88], [2.937, 7.236, 23.711], [10.469, 8.911, 19.494], [2.61, 5.486, 21.9], [0.224, 0.901, 15.304], [2.082, 6.511, 13.598], [0.036, 3.468, 15.159], [9.318, 2.044, 15.713], [6.49, 5.362, 18.181], [6.269, 6.883, 15.427], [3.492, 5.117, 14.334], [5.527, 2.586, 15.113], [6.622, 9.077, 18.159], [1.126, 9.017, 14.122], [10.105, 9.35, 15.916], [3.397, 0.916, 14.875], [1.589, 2.211, 14.196], [7.117, 7.072, 12.164], [7.045, 3.582, 14.417], [0.795, 5.123, 17.822], [1.293, 3.847, 20.03], [7.879, 6.934, 16.219], [2.867, 9.718, 14.118], [1.154, 9.338, 17.712], [2.744, 5.666, 16.28], [9.82, 5.321, 16.091]]}, "structure_after_r2SCAN": {"cell_angstrom": [10.5, 10.5, 29.0], "elements": "O O Si Si O O O O O Si O O O Si Si Si O O Si O Si O O Si O Si O Si O O O O O O O Si Si O Si O Si Si Si O O O Si Si O Si O O O O Si O O Si O O O O O O Si O O O O O Si O Hf O O O O Hf Hf Hf O O O O O Hf O Hf O Hf O O O O Hf Hf O O Hf O O O Hf Hf Hf O O O O Hf O O Hf O O Hf Hf O O O O O O O O Hf O Hf O O O O Hf O O O Hf Hf O Hf O O Hf O O O O Ti O Ti Dy O O O Dy O Dy O Ti O O O Ti O O Dy", "tags": "0101110001010011111010110011101101100000001000010100000110111011010100112212122211112121211122221212111212221122211211221221111211121221222112121111111111111111111111", "positions_angstrom": [[4.548, 9.423, 6.327], [9.891, 3.613, 9.311], [1.286, 8.733, 8.936], [0.749, 2.807, 9.628], [3.763, 9.201, 12.544], [4.029, 0.067, 10.242], [8.358, 1.677, 8.497], [8.595, 7.397, 7.791], [8.01, 4.345, 7.602], [4.783, 6.323, 10.247], [7.079, 8.586, 5.838], [0.71, 1.915, 10.945], [4.397, 6.359, 8.714], [4.321, 5.8, 7.217], [6.871, 8.673, 12.699], [4.62, 9.378, 11.197], [8.94, 8.629, 10.198], [7.653, 4.706, 12.485], [0.821, 7.614, 13.468], [0.946, 1.65, 8.479], [9.32, 7.299, 9.29], [2.76, 8.645, 8.249], [6.029, 1.482, 9.746], [4.122, 2.185, 15.528], [8.089, 6.135, 5.611], [7.242, 4.876, 6.258], [8.385, 9.172, 12.988], [4.411, 1.584, 9.759], [6.153, 9.686, 11.653], [6.336, 0.711, 5.355], [4.659, 7.878, 10.611], [3.756, 5.399, 11.117], [6.229, 2.314, 7.395], [8.002, 2.359, 13.862], [2.464, 3.82, 12.595], [0.662, 1.818, 6.868], [0.393, 9.435, 6.261], [3.767, 2.085, 8.329], [6.037, 2.273, 5.797], [2.039, 2.406, 6.293], [8.977, 3.139, 8.066], [6.831, 1.205, 8.395], [1.001, 0.353, 11.313], [0.237, 0.528, 5.962], [6.647, 10.227, 7.774], [4.456, 2.57, 5.656], [3.451, 2.866, 6.912], [9.427, 8.935, 11.729], [1.895, 8.942, 5.82], [3.008, 3.953, 11.086], [9.952, 2.892, 6.783], [6.951, 3.549, 5.286], [3.434, 4.455, 7.194], [9.718, 8.455, 5.668], [8.378, 7.651, 6.203], [4.024, 2.708, 10.845], [1.909, 3.909, 9.889], [3.227, 8.516, 6.675], [10.04, 10.408, 11.766], [10.37, 7.296, 14.752], [1.999, 0.646, 12.531], [3.613, 6.975, 6.347], [2.971, 3.396, 15.554], [6.205, 5.587, 10.391], [6.135, 9.835, 6.277], [8.736, 6.077, 10.219], [0.512, 7.299, 9.113], [10.397, 7.696, 12.117], [0.296, 9.447, 7.874], [5.799, 5.492, 6.651], [7.52, 5.823, 11.324], [1.442, 9.693, 10.243], [1.374, 0.484, 21.711], [5.208, 9.238, 21.232], [8.925, 7.519, 19.433], [0.005, 0.487, 23.184], [0.99, 7.496, 19.512], [9.21, 2.233, 22.812], [1.373, 7.484, 21.71], [9.21, 9.232, 22.814], [4.174, 1.509, 17.015], [8.289, 0.533, 15.861], [1.536, 2.284, 17.675], [6.017, 8.527, 14.039], [5.254, 7.487, 23.19], [7.554, 7.455, 17.922], [8.065, 0.483, 23.24], [5.003, 5.552, 19.136], [2.485, 2.234, 21.428], [10.247, 5.786, 19.164], [3.982, 3.775, 18.622], [3.881, 0.641, 19.387], [0.006, 7.486, 23.185], [8.065, 3.984, 23.238], [3.958, 9.232, 22.815], [6.622, 7.484, 21.716], [7.807, 4.155, 15.655], [-0.042, 5.739, 21.227], [2.438, 0.418, 17.947], [7.733, 2.234, 21.428], [3.438, 9.021, 18.221], [6.666, 2.195, 17.671], [7.701, 3.972, 17.927], [1.373, 3.984, 21.711], [5.116, 9.402, 19.183], [8.065, 7.483, 23.241], [5.254, 0.486, 23.189], [7.734, 5.735, 21.427], [3.103, 9.016, 15.415], [5.142, 2.177, 19.025], [7.736, 9.233, 21.428], [5.254, 3.986, 23.19], [3.957, 5.733, 22.816], [4.966, 7.39, 16.436], [9.107, 3.93, 19.403], [3.958, 2.232, 22.817], [7.743, 0.403, 17.754], [6.023, 7.476, 19.497], [-0.041, 9.238, 21.228], [5.207, 5.738, 21.233], [3.288, 6.146, 18.359], [0.005, 3.985, 23.183], [2.813, 3.984, 23.238], [9.246, 0.576, 19.055], [9.26, 2.619, 17.257], [-0.062, 2.355, 19.012], [6.347, 3.912, 19.609], [6.623, 0.483, 21.717], [6.428, 0.495, 19.588], [8.785, 5.76, 17.689], [5.617, 5.547, 14.223], [2.813, 0.483, 23.239], [3.064, 7.593, 16.813], [-0.042, 2.238, 21.226], [2.487, 9.234, 21.424], [1.192, 0.425, 19.55], [9.21, 5.734, 22.813], [6.622, 3.984, 21.716], [5.207, 2.239, 21.232], [2.348, 4.358, 17.477], [8.957, 9.015, 17.469], [2.812, 7.483, 23.238], [10.329, 9.154, 19.042], [2.485, 5.734, 21.426], [0.066, 1.045, 14.918], [2.107, 6.73, 13.27], [-0.098, 3.631, 14.799], [9.175, 2.204, 15.316], [6.345, 5.582, 17.701], [6.126, 7.056, 15.122], [3.431, 5.257, 14.026], [5.384, 2.83, 14.757], [6.458, 9.312, 17.687], [1.083, 9.194, 13.828], [9.912, 9.514, 15.486], [3.317, 1.114, 14.593], [1.486, 2.374, 13.94], [7.167, 7.226, 12.058], [6.941, 3.764, 14.084], [0.645, 5.386, 17.379], [1.192, 4.087, 19.529], [7.779, 7.157, 15.817], [2.832, 9.901, 13.885], [0.982, 9.555, 17.278], [2.622, 5.843, 15.918], [9.687, 5.498, 15.686]]}, "notes_on_the_results": {"known_limit": "Where our DFT code holds a lanthanide's 4f shell in the core, it uses pslibrary's PAW files with an added f projector. That projector was set by agreement with VASP, so a repeat in VASP isn't wholly independent. "}, "run_times": ["melt and quench of 2 cells with the learned potential PET-MAD, 64 runs (166 atoms): 2,446 to 5,198 s each on 4 vCPUs (AMD EPYC, Intel Xeon).", "r²SCAN relaxation in our DFT code, 127 runs (166 atoms): 114 to 1,018 s each on 16 vCPUs (AMD EPYC, Intel Xeon).", "HSE06 single point in our DFT code, 4 runs (166 atoms): 541 to 1,932 s each on 16 vCPUs (AMD EPYC, Intel Xeon)."]}